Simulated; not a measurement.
{"film": "Al3Sc", "face": "Al₃Sc(111)", "precursor": "Sc(Me-amd)3", "co_reactants": ["Al(CH3)3"], "abbreviations": {"HMe-amd": "N,N'-dimethylacetamidine, C4H10N2", "Me-amd": "N,N'-dimethylacetamidinate, C4H9N2"}, "about": "A calculated cycle of thermal atomic layer deposition (ALD), in growth on one face of the film itself, so it says nothing of nucleation on another material. Its values are calculated, and use a measurement only where they say so. The precursor and the process may never have been tried, and volatility wasn't calculated. * marks an adsorbed species, (g) a gas and (s) a solid. Formulas show which atoms are joined, and no multiple bonds.", "caveat": "In rev-vdW-DF2's tests of this slab with Cl, CO and an adatom, a finer k-mesh than the energies' moved an energy of adsorption by up to 0.03 eV (2.3%), a wider cell (where the site was the same) by 0.04 eV (2.8%), and more held layers by 0.11 eV (7.6%), where the percentages are of those energies' mean size.", "series": ["Thermal ALD on Al₃Sc(111) with Al(CH3)3, in which the metal's precursor changes", "Thermal ALD on Al₃Sc(111) from Sc(Me-amd)3, in which the co-reactant changes", "Thermal ALD from Sc(Me-amd)3 and Al(CH3)3, in which the film or its face changes"], "conditions": "Sc(Me-amd)3 at 10 Pa for 2 s, then Al(CH3)3 at 100 Pa for 10 s, each followed by 5 s in vacuum. Single Al(CH3)3 units are in equilibrium with larger molecules, which are taken to land as such units with no barrier.", "method": {"slab": "The slab was cut from the crystal at rev-vdW-DF2's lattice (a = 4.094 Å), and is 7.3 Å thick, with its lowest 50% of atoms held and Al and Sc outermost. In rev-vdW-DF2 it had the lowest surface energy of 9 endings of 5 low-index faces that aren't polar, each in its smallest cell, at chemical potentials midway between those of the film's equilibria with its two neighbouring solids.", "dft": "Plane-wave PAW DFT in our DFT code. Each adsorbed fragment and each step was calculated alone on a slab about 11 to 14 Å wide. Learned potentials proposed poses and paths, and rev-vdW-DF2 gave the structures and the adsorbates' harmonic vibrations. r²SCAN+rVV10, optB88-vdW and RPBE are single points on those. optB88-vdW is close kin to rev-vdW-DF2, so their agreement shows little. RPBE has no dispersion, and can leave a molecule unbound on those structures, which acts as a false barrier to its landing, so its kinetics means little for bulky precursors.", "network": "The steps were listed by rule: the loss of each ligand, the scissions of small fragments, chosen transfers of H and of ligands, and the ways to volatile products. A step outside that list may be faster. A metal complex or silane that any of our cycles doses is taken only in the pose in which it lands, even where a step makes it on the face. Some have a form that is lower by 0.2 to about 2 eV, so such a step can be far too slow. A larger ligand breaks down only by the one or two routes that a rough search with the learned potential PET-MAD found easiest, and takes H in one order. That choice matters: for one Ru precursor, adding other cycles' carbon fragments cut the growth 7 to 600 times, and the precursor's own deposition thousands of times. The co-reactant by itself runs on all this cycle's steps, which depend on the precursor's ligands, so its own deposit, and whether growth counts as self-limited, can differ greatly between cycles on one face.", "rates": "Harmonic transition-state theory, on the adsorbates' own modes less a saddle's lowest, with those under 50 cm⁻¹ raised to that, and ideal gases with their full entropy. There's no tunnelling, and equivalent paths count once. Diffusion and a molecule's landing in its adsorbed state are assumed to have no barrier. An atom joins or leaves a solid, with no barrier, as a bare adatom. On a flat face a lone one usually lies well above the solid, so the last ligand may leave more easily at a real step or island. A metal atom can also do so with one of the face's O, as at a kink, and in a further run with one halogen. Either can give etching, which may or may not be real. Where DFT's layers of a compound film's own elements, or of Al or Zn, gather into islands, atoms also pass straight between those and the solids, which can speed etching as well as growth, though a step's values are a lone adatom's. Other atoms first have to leave theirs.", "simulation": "Our own mean-field rate equations, with 15 sites a nm² and nothing fitted to measurements, ran from the clean face for up to 100 cycles. Residues can go on building up for thousands, so even a growth that isn't marked as still changing may later fall, or stop. By-products never return, one with a metal, Si or B but no C or H leaves no faster than its vapour pressure in that functional allows (where it isn't also a reactant, and the calculated solids and 100 Pa of O2 can make it up; RPBE's is often many powers of ten above the others', and can give false etching), and the face keeps its structure. In a cycle, residues stay on top and block the face, and a solid that their chemical potentials favour is only noted. The precursor was also run by itself, on the steps that all its cycles on this face share, and once more with its metal's carbides, nitrides, oxides and phosphides free to grow and one atomic layer of the film within reach. Any carbon of its own can also become graphite, with no barrier, in a third such run, and in no other. In those three its own O, and its N except on a nitride, are crowded as its other fragments are. No other solid has a surface of its own, so the model can miss the growth of an oxide that ends a real window. The cycles ended sooner only where they repeated exactly, or were very slow to integrate. Any others are marked as still changing if their deposit varied by over 5% plus 0.005 atoms a nm² in the last 30, unless they swing. A swing's mean can depend on the time steps. The metal and each calculated compound of the film's two elements can grow, with no barrier to nucleation or to mixing, though a bare metal atom reaches a compound only through its pure solid, and one atomic layer of the earlier film can react in each cycle, or in the whole of a reactant's run by itself. Many windows rest on that depth. Bare foreign adatoms that are under 1e-20 a site name no solid, unless the face also holds islands of them, or bare carbon chains.", "crowding": "A fragment's binding weakens as in DFT's layers of it, or of one with the same two or more atoms other than H, and steeply beyond the densest, which a small cell can make too sharp for a large ligand. Any other, and NH3, is raised by the layer's spreading pressure times its van der Waals footprint, and if it's volatile by at most its binding. Any attraction in DFT's layers is left out, unless single atoms gather into islands. A gas with a calculated vapour pressure counts as volatile above 1e-4 Pa, a sharp switch that can itself start or stop the growth. Only this cycle's own layers lend their curves, so another cycle on this face may crowd the same fragment differently. A molecule that may lie on top of the layer takes almost no room, so one that evaporates slowly can pile up past a layer. A metal complex's saddle is raised as its reactants are, and any other by the mean of its two sides. There are no hydrogen bonds between unlike species, so NH3 and H2O are hindered too much. In 5678 of our rev-vdW-DF2 calculations of a fragment or a saddle in a layer of another, made after this rule was chosen, the mean rise was 0.52 eV, and 0.80 eV by this rule, whose mean error was 0.50 eV (77% of the rises' mean size). 40% of those layers were of O, CO, Cl or F, and 75% on pure metals. A full layer can jam, since a step's products need their whole size in it, which can give a false lack of growth. Growth can be very sensitive to those sizes: making one residue 7% smaller cut one cycle's a hundredfold, and giving fragments that differ only in H their own sizes, in place of one, moved some onsets by over 200 K, in several functionals alike. The model also assumes that H crowds only H, that bare metal atoms crowd only each other, that a co-reactant's own O, N, halogen, Si, B, Al or Zn species crowd only each other (but for O beside a halide or oxide precursor), and that all the rest crowd each other. In DFT's layers those groups do crowd each other. The assumption stands in for a real layer's defects and for reactions on top of it, so the groups' amounts can add up to more than a real face holds. One further run has a single group. Where a layer was calculated in two cells, and its lone fragment binds more strongly in the wider one than in the narrower, that gain is left out, as is any smaller repulsion."}, "checks_against_measurements": ["This model missed our pass mark against published processes (70% of each outcome right, and temperatures within 50 K, better than guessing their median and 75% in order). So did an earlier version, whose cases guided its changes. It ran at its own doses, on flat faces, and is fitted to no case, but wasn't built blind to any. Growth counted, self-limited or not, at any temperature that the paper tried, unless one foreign solid stayed favoured. The figures are rev-vdW-DF2's. Its new cases are too few for a pass. Of 6 processes that grew the metal, it grew it in 3, but all of those are just old cases with one more dose. In 6 that grew an oxide or a nitride, it grew no metal, but nothing else either. For 7 precursors, its temperatures of decomposition were a mean 219 K from the published ones (42% of the absolute temperature; +162 K with its sign), or 120 K (23%; +40 K) if their carbon can become graphite, against 85 K for guessing their median. Many of the published ones are only upper bounds, and one is disputed. On the old cases, which are no test of the changes, it grew the metal in 19 of the 24 that did (RPBE in 4, and rev-vdW-DF2 in 2 if every adsorbate crowds every other), and wrongly in 3 of the 11 that didn't. It was off by 78 K (16%; +58 K) in 18 lowest reported temperatures of growth, against 47 K for guessing, and by 267 K (50%; +255 K) in 8 of decomposition, or 126 K (24%; +37 K) with graphite, against 86 K. Temperatures outside 50 to 650 °C count as those ends, and without graphite 9 of the 15 precursors didn't decompose below 650 °C. Most of the processes that grew the metal burn the ligands of Ru, Rh or Ir, and none confirms the model's growth from a chloride, or of a silicide or an aluminide.", "Against the tabulated enthalpies of 26 whole reactions of 12 precursors (halides, carbonyls and RuO₄), for each molecule of precursor, the mean absolute error was 1.57 eV (47% of the mean size) in rev-vdW-DF2, 1.59 (47%) in r²SCAN+rVV10, 1.94 (57%) in optB88-vdW and 1.76 (52%) in RPBE. Every one was too far uphill in every method, so the methods' spread doesn't show this error. VASP repeated three of them in all but RPBE, and was a further 0.05 to 0.36 eV uphill (2% to 13% of the error). In rev-vdW-DF2, 93 differences between them of over 0.3 eV (5.1 on average) were 15% off, and 95% had the right sign. So rev-vdW-DF2 missed our pass mark (0.5 eV and 15%). For 3 that burn two precursors' ligands, the mean absolute error was 5.53 eV (8.9% of the mean size) in rev-vdW-DF2, 4.46 (7.1%) in r²SCAN+rVV10, 5.67 (9.1%) in optB88-vdW and 4.88 (7.8%) in RPBE. So rev-vdW-DF2 missed our pass mark (the same).", "Against 15 barriers of small molecules on Ru, Rh, Ir and NiAl, derived from measurements (three are those of functionals that match molecular beams, one of them RPBE), the mean absolute error was 0.41 eV (46% of the mean size) in rev-vdW-DF2, 0.50 (55%) in r²SCAN+rVV10, 0.35 (39%) in optB88-vdW and 0.16 (18%) in RPBE. On average rev-vdW-DF2 put the 7 from the gas 0.56 eV (77%) too low, the 5 splittings on the surface 0.29 eV (31%) too low and the 3 recombinations 0.28 eV (22%) too high. In rev-vdW-DF2, 29 differences between them of over 0.2 eV (0.87 on average) were 58% off, and 86% had the right sign. So rev-vdW-DF2 missed our pass mark (0.2 eV and 25%, with differences under 50% off and 85% right in sign). RPBE met it. Trends between faces are barely tested. No measured case had a halogen, a precursor or a large ligand, or was on Mo or a silicide.", "Against 9 binding energies of H, O and small molecules on Ru, Rh and Ir, derived from measurements, the mean absolute error was 0.33 eV (29% of the mean size) in rev-vdW-DF2, 0.49 (43%) in r²SCAN+rVV10, 0.33 (29%) in optB88-vdW and 0.29 (25%) in RPBE. In rev-vdW-DF2, all of them were too strong. RPBE's error is mostly that of NH₃ and two alkanes, which it binds too weakly or not at all. In rev-vdW-DF2, 7 differences between them of over 0.2 eV (0.61 on average) were 25% off, and 100% had the right sign. So rev-vdW-DF2 missed our pass mark (0.2 eV and 25%, with differences under 50% off and 85% right in sign). Trends between faces are barely tested. No measured case had a halogen, a precursor or a large ligand, or was on Mo or a compound."], "this_network": {"fragments": 54, "steps": {"with a saddle": 87, "with no saddle on their lowest proposed path": 1}, "layers": 15}, "how_steps_are_given": "Each functional's list is the reaction energy and the barrier (electronic, in eV), and log10 of the rate constant per second at 200, 300 and 400 °C. All are for the bare face, and count from reactants that lie apart, so crowding changes them. A rate is the constant times each reactant's coverage, and a landing's is for one site at its dose's pressure. The bonds and the prefactor are rev-vdW-DF2's, and the prefactor goes with the electronic barrier at 300 °C. The lists of fastest steps rank only scissions, chosen transfers and desorption, and not additions or most other reverse steps, which may be faster.", "cycle": {"simulation": "rev-vdW-DF2's at 400 °C", "outcome": "the cycles deposit an excess of the co-reactant's metal, with solid C favoured; the co-reactant by itself, from the clean face, goes on depositing its own metal", "route": "A closed route for one unit of film, which doesn't run at any useful rate. It's pieced together from the commonest steps in any of that simulation's cycles, with a preference for taking up a co-reactant and for ordinary by-products.", "net": {"reaction": "Sc(Me-amd)3(g) + 3 Al(CH3)3(g) → Al3Sc(s) + 3 CH3CHNCH3(g) + 9/2 C2H4(g) + 3 HCN(g) + 6 H2(g)", "electronic energy, and free energy at 200, 300 and 400 °C with each gas at 1 bar, in eV": {"rev-vdW-DF2": [12.71, 3.87, 2.33, 0.8], "r²SCAN+rVV10": [14.16, 5.33, 3.78, 2.25], "optB88-vdW": [13.05, 4.21, 2.67, 1.14], "RPBE": [10.93, 2.1, 0.55, -0.98]}, "agreement": "The functionals agree on the sign at 300 °C, where they differ by up to 3.23 eV, or 138% of its mean size.", "by_other_methods": {"about": "Enthalpy at 298 K, partly from measurement. The gases and the solid's free atoms are in each method, in Gaussians, with rev-vdW-DF2's vibrations. The atoms condense by their elements' measured enthalpies of sublimation (CRC Handbook, 2000), and a compound forms from its elements in rev-vdW-DF2. It has no spin–orbit coupling, whose lowering of a heavy atom would put deposition further downhill. No rate or simulation uses it. Against the tabulated enthalpies of 12 reductions of gaseous halides and oxides by H₂, the mean absolute error was 0.46 eV (20% of the mean size) in ωB97M-V, 0.55 (23%) in ωB97M(2) and 0.35 (15%) in CCSD(T). So ωB97M-V missed our pass mark (0.5 eV and 15%). On the 26 reactions by which the slabs' methods were checked, the mean absolute error was 0.72 eV (21% of the mean size) in ωB97M-V, 0.85 (25%) in ωB97M(2) and 0.32 (9.4%) in CCSD(T). On the 3 that burn ligands, the mean absolute error was 1.68 eV (2.7% of the mean size) in ωB97M-V, 1.68 (2.7%) in ωB97M(2) and 0.32 (2.1%) in CCSD(T) (on the 1 that gave a value). No scored case had Rh or Ir.", "enthalpy_at_25_°C_eV": {"ωB97M-V": 11.96, "ωB97M(2)": 11.68}}}, "doses": [{"dose": "Sc(Me-amd)3", "sum": "Sc(Me-amd)3(g) + 9 Al(CH3)* → Al3Sc(s) + 6 Al(s) + 3 CH3CHNCH3(g) + 9/2 C2H4(g) + 3 HCN(g) + 6 H2(g)", "steps": [{"step": "Sc(Me-amd)3(g) → Sc(Me-amd)3*", "rev-vdW-DF2": [-2.61, 0.0, 3.7, 3.6, 3.6], "r²SCAN+rVV10": [-2.73, 0.0, 3.7, 3.6, 3.6], "optB88-vdW": [-2.78, 0.0, 3.7, 3.6, 3.6], "RPBE": [0.24, 0.24, -9.2, -8.5, -8.0]}, {"step": "Sc(Me-amd)3* → Sc(Me-amd)2* + Me-amd*", "rev-vdW-DF2": [-0.33, 0.18, 10.2, 10.6, 10.8], "r²SCAN+rVV10": [-0.36, 0.21, 9.9, 10.3, 10.6], "optB88-vdW": [-0.28, 0.17, 10.3, 10.6, 10.8], "RPBE": [-0.38, 0.14, 10.6, 10.9, 11.1], "bonds_at_the_saddle": "Sc–N 2.79 Å", "log10_prefactor": 12.1}, {"step": "Sc(Me-amd)2* → Sc(CH3NC(CH3)NCH2)(Me-amd)* + H*", "rev-vdW-DF2": [-0.01, 0.93, 5.0, 6.4, 7.4], "r²SCAN+rVV10": [-0.04, 1.0, 4.2, 5.7, 6.8], "optB88-vdW": [0.01, 0.98, 4.3, 5.9, 6.9], "RPBE": [0.13, 1.08, 3.3, 5.0, 6.2], "bonds_at_the_saddle": "C–H 1.79 Å", "log10_prefactor": 14.5}, {"step": "Sc(CH3NC(CH3)NCH2)(Me-amd)* → Sc(Me-amd)* + CH3NC(CH3)NCH2*", "rev-vdW-DF2": [0.49, 0.91, 1.3, 2.9, 4.1], "r²SCAN+rVV10": [0.42, 0.91, 1.2, 2.9, 4.1], "optB88-vdW": [0.55, 0.92, 1.1, 2.8, 4.0], "RPBE": [0.59, 1.4, -3.9, -1.4, 0.4], "bonds_at_the_saddle": "Sc–N 3.19 Å", "log10_prefactor": 10.9}, {"step": "Sc(Me-amd)* → Sc(CH3NC(CH3)NCH2)* + H*", "rev-vdW-DF2": [0.07, 0.98, 3.4, 4.9, 6.0], "r²SCAN+rVV10": [0.07, 1.09, 2.2, 3.9, 5.2], "optB88-vdW": [0.08, 1.01, 3.1, 4.7, 5.8], "RPBE": [0.46, 1.22, 0.9, 2.8, 4.2], "bonds_at_the_saddle": "C–H 1.81 Å", "log10_prefactor": 13.5}, {"step": "Sc(CH3NC(CH3)NCH2)* → Sc* + CH3NC(CH3)NCH2*", "note": "Its lowest proposed path had no saddle. Any further barrier is the height of a pose on that path over the lowest one.", "rev-vdW-DF2": [0.83, 1.09, 0.9, 3.0, 4.4], "r²SCAN+rVV10": [0.89, 1.22, -0.5, 1.8, 3.5], "optB88-vdW": [0.84, 1.09, 0.9, 2.9, 4.4], "RPBE": [1.03, 1.3, -1.4, 1.1, 2.8], "log10_prefactor": 12.5}, {"step": "CH3NC(CH3)NCH2* → CH3CNCH3* + CH2N*", "times": "2", "rev-vdW-DF2": [-0.19, 0.81, 4.0, 5.4, 6.4], "r²SCAN+rVV10": [-0.13, 0.91, 3.0, 4.6, 5.7], "optB88-vdW": [-0.28, 0.73, 4.9, 6.1, 7.0], "RPBE": [-0.06, 1.08, 1.2, 3.1, 4.4], "bonds_at_the_saddle": "N–C 1.89 Å", "log10_prefactor": 12.5}, {"step": "Me-amd* → CH3CNCH3* + CH3N*", "rev-vdW-DF2": [-0.94, 0.32, 9.5, 10.0, 10.4], "r²SCAN+rVV10": [-1.03, 0.29, 9.8, 10.3, 10.7], "optB88-vdW": [-0.98, 0.33, 9.4, 9.9, 10.4], "RPBE": [-1.03, 0.35, 9.2, 9.8, 10.2], "bonds_at_the_saddle": "N–C 1.80 Å", "log10_prefactor": 12.9}, {"step": "Al(CH3)* → Al* + CH3*", "times": "9", "rev-vdW-DF2": [0.27, 1.21, 1.0, 3.1, 4.7], "r²SCAN+rVV10": [0.29, 1.36, -0.7, 1.8, 3.5], "optB88-vdW": [0.29, 1.19, 1.2, 3.3, 4.8], "RPBE": [0.53, 1.39, -0.9, 1.6, 3.3], "bonds_at_the_saddle": "Al–C 3.01 Å", "log10_prefactor": 13.8}, {"step": "CH3N* → CH2N* + H*", "rev-vdW-DF2": [0.66, 0.95, 4.4, 5.9, 7.0], "r²SCAN+rVV10": [0.74, 1.02, 3.7, 5.3, 6.4], "optB88-vdW": [0.65, 0.98, 4.1, 5.6, 6.7], "RPBE": [0.72, 1.02, 3.6, 5.3, 6.4], "bonds_at_the_saddle": "C–H 1.79 Å", "log10_prefactor": 14.2}, {"step": "CH2N* → HCN* + H*", "times": "3", "rev-vdW-DF2": [0.25, 1.0, 3.6, 5.1, 6.3], "r²SCAN+rVV10": [0.11, 1.0, 3.5, 5.1, 6.2], "optB88-vdW": [0.2, 1.02, 3.3, 4.9, 6.1], "RPBE": [0.44, 1.08, 2.7, 4.5, 5.7], "bonds_at_the_saddle": "C–H 1.59 Å", "log10_prefactor": 13.9}, {"step": "HCN* → HCN(g)", "times": "3", "rev-vdW-DF2": [1.74, 1.74, -1.3, 1.8, 4.1], "r²SCAN+rVV10": [1.94, 1.94, -3.4, 0.1, 2.6], "optB88-vdW": [1.8, 1.8, -2.0, 1.3, 3.6], "RPBE": [0.9, 0.9, 7.7, 9.3, 10.4], "log10_prefactor": 17.1}, {"step": "CH3* → CH2* + H*", "times": "9", "rev-vdW-DF2": [-0.32, 0.99, 3.8, 5.4, 6.5], "r²SCAN+rVV10": [-0.38, 1.02, 3.5, 5.1, 6.3], "optB88-vdW": [-0.34, 1.04, 3.2, 4.9, 6.1], "RPBE": [-0.17, 1.11, 2.5, 4.3, 5.6], "bonds_at_the_saddle": "C–H 1.59 Å", "log10_prefactor": 14.1}, {"step": "CH2* → CH* + H*", "times": "9", "rev-vdW-DF2": [0.47, 1.29, 1.1, 3.2, 4.7], "r²SCAN+rVV10": [0.41, 1.38, 0.0, 2.3, 4.0], "optB88-vdW": [0.41, 1.29, 1.0, 3.2, 4.7], "RPBE": [0.58, 1.33, 0.6, 2.8, 4.4], "bonds_at_the_saddle": "C–H 1.71 Å", "log10_prefactor": 14.5}, {"step": "CH3CNCH3* + H* → CH3CHNCH3*", "times": "3", "rev-vdW-DF2": [0.04, 0.54, 7.0, 8.1, 8.8], "r²SCAN+rVV10": [0.05, 0.59, 6.5, 7.6, 8.4], "optB88-vdW": [0.05, 0.57, 6.7, 7.8, 8.5], "RPBE": [0.03, 0.56, 6.8, 7.9, 8.6], "bonds_at_the_saddle": "C–H 1.59 Å", "log10_prefactor": 12.8}, {"step": "CH3CHNCH3* → CH3CHNCH3(g)", "times": "3", "rev-vdW-DF2": [1.78, 1.78, -0.1, 3.0, 5.2], "r²SCAN+rVV10": [1.93, 1.93, -1.8, 1.7, 4.1], "optB88-vdW": [1.82, 1.82, -0.6, 2.7, 4.9], "RPBE": [0.61, 0.61, 12.3, 13.1, 13.1], "log10_prefactor": 18.7}, {"step": "2 CH* → C2H2*", "times": "9/2", "rev-vdW-DF2": [-0.45, 0.61, 6.1, 7.3, 8.1], "r²SCAN+rVV10": [-0.24, 0.81, 3.9, 5.5, 6.5], "optB88-vdW": [-0.34, 0.67, 5.4, 6.7, 7.6], "RPBE": [-0.64, 0.54, 6.8, 7.9, 8.6], "bonds_at_the_saddle": "C–C 2.39 Å", "log10_prefactor": 12.6}, {"step": "C2H2* + H* → CH2CH*", "times": "9/2", "rev-vdW-DF2": [0.28, 0.72, 5.4, 6.8, 7.7], "r²SCAN+rVV10": [0.3, 0.78, 4.7, 6.2, 7.2], "optB88-vdW": [0.32, 0.78, 4.8, 6.2, 7.3], "RPBE": [0.27, 0.73, 5.3, 6.6, 7.6], "bonds_at_the_saddle": "C–H 1.44 Å", "log10_prefactor": 13.1}, {"step": "CH2CH* + H* → C2H4*", "times": "9/2", "rev-vdW-DF2": [-0.2, 0.81, 4.3, 5.8, 6.9], "r²SCAN+rVV10": [-0.21, 0.88, 3.6, 5.2, 6.4], "optB88-vdW": [-0.18, 0.85, 3.9, 5.5, 6.6], "RPBE": [-0.33, 0.76, 4.8, 6.3, 7.3], "bonds_at_the_saddle": "C–H 1.74 Å", "log10_prefactor": 13.0}, {"step": "C2H4* → C2H4(g)", "times": "9/2", "rev-vdW-DF2": [0.99, 0.99, 6.5, 8.3, 9.5], "r²SCAN+rVV10": [1.14, 1.14, 4.9, 6.9, 8.3], "optB88-vdW": [0.96, 0.96, 6.8, 8.5, 9.7], "RPBE": [0.26, 0.26, 13.0, 13.1, 13.1], "log10_prefactor": 17.0}, {"step": "2 H* → H2*", "times": "6", "note": "Its top is the highest of several saddles.", "rev-vdW-DF2": [0.59, 1.05, 2.3, 4.3, 5.6], "r²SCAN+rVV10": [0.71, 1.14, 1.3, 3.5, 4.9], "optB88-vdW": [0.6, 1.1, 1.8, 3.8, 5.2], "RPBE": [0.52, 1.03, 2.5, 4.4, 5.8], "bonds_at_the_saddle": "H–H 1.01 Å", "log10_prefactor": 13.5}, {"step": "H2* → H2(g)", "times": "6", "rev-vdW-DF2": [0.28, 0.28, 11.8, 12.1, 12.3], "r²SCAN+rVV10": [0.3, 0.3, 11.5, 11.9, 12.2], "optB88-vdW": [0.27, 0.27, 11.9, 12.2, 12.4], "RPBE": [0.09, 0.09, 13.0, 13.1, 13.1], "log10_prefactor": 14.6}, {"step": "Sc* → Sc(s)", "reaction_energy_eV": {"rev-vdW-DF2": -0.43, "r²SCAN+rVV10": -0.4, "optB88-vdW": -0.45, "RPBE": -0.41}}, {"step": "Sc(s) + Al* → ScAl(s)", "reaction_energy_eV": {"rev-vdW-DF2": -1.0, "r²SCAN+rVV10": -1.02, "optB88-vdW": -0.94, "RPBE": -0.97}}, {"step": "1/2 ScAl(s) + Al* → 1/2 Al3Sc(s)", "times": "2", "reaction_energy_eV": {"rev-vdW-DF2": -0.53, "r²SCAN+rVV10": -0.54, "optB88-vdW": -0.47, "RPBE": -0.54}}, {"step": "Al* → Al(s)", "times": "6", "reaction_energy_eV": {"rev-vdW-DF2": -0.05, "r²SCAN+rVV10": -0.04, "optB88-vdW": 0.02, "RPBE": -0.1}}]}, {"dose": "Al(CH3)3", "sum": "6 Al(s) + 3 Al(CH3)3(g) → 9 Al(CH3)*", "steps": [{"step": "Al(CH3)3(g) → Al(CH3)3*", "times": "3", "rev-vdW-DF2": [-1.07, 0.0, 5.0, 4.9, 4.9], "r²SCAN+rVV10": [-1.15, 0.0, 5.0, 4.9, 4.9], "optB88-vdW": [-1.11, 0.0, 5.0, 4.9, 4.9], "RPBE": [-0.2, 0.0, 1.9, 1.7, 1.6]}, {"step": "Al(CH3)3* → Al(CH3)2* + CH3*", "times": "3", "rev-vdW-DF2": [-0.35, 0.21, 9.8, 10.2, 10.4], "r²SCAN+rVV10": [-0.42, 0.16, 10.3, 10.6, 10.8], "optB88-vdW": [-0.3, 0.25, 9.4, 9.8, 10.1], "RPBE": [-0.28, 0.3, 8.8, 9.4, 9.8], "bonds_at_the_saddle": "Al–C 2.40 Å", "log10_prefactor": 12.0}, {"step": "Al(CH3)2* → Al(CH3)* + CH3*", "times": "3", "rev-vdW-DF2": [0.06, 0.84, 3.7, 5.2, 6.3], "r²SCAN+rVV10": [-0.02, 0.79, 4.1, 5.6, 6.6], "optB88-vdW": [0.08, 0.87, 3.3, 4.9, 6.0], "RPBE": [0.09, 0.89, 3.2, 4.8, 5.9], "bonds_at_the_saddle": "Al–C 2.23 Å", "log10_prefactor": 12.6}, {"step": "Al(s) → Al*", "times": "6", "reaction_energy_eV": {"rev-vdW-DF2": 0.05, "r²SCAN+rVV10": 0.04, "optB88-vdW": -0.02, "RPBE": 0.1}}, {"step": "Al* + CH3* → Al(CH3)*", "times": "6", "rev-vdW-DF2": [-0.27, 0.94, 4.8, 6.4, 7.6], "r²SCAN+rVV10": [-0.29, 1.08, 3.3, 5.3, 6.6], "optB88-vdW": [-0.29, 0.91, 5.1, 6.7, 7.9], "RPBE": [-0.53, 0.86, 5.6, 7.2, 8.3], "bonds_at_the_saddle": "Al–C 3.01 Å", "log10_prefactor": 14.7}]}]}, "competing_reactions": {"fastest_steps_of_each_reactant_and_ligand": {"Sc(Me-amd)3*": [{"step": "Sc(Me-amd)3* → Sc(Me-amd)2* + Me-amd*", "values": "as above"}, {"step": "Sc(Me-amd)3* → Sc(CH3NC(CH3)NCH2)(Me-amd)2* + H*", "rev-vdW-DF2": [-0.12, 0.92, 5.3, 6.7, 7.7], "r²SCAN+rVV10": [-0.19, 1.01, 4.3, 5.9, 7.0], "optB88-vdW": [-0.1, 0.97, 4.8, 6.3, 7.3], "RPBE": [0.09, 1.17, 2.7, 4.5, 5.8], "bonds_at_the_saddle": "C–H 1.72 Å", "log10_prefactor": 14.8}, {"step": "Sc(Me-amd)3* + H* → Sc(Me-amd)2* + HMe-amd*", "note": "Its top is the highest of several saddles.", "rev-vdW-DF2": [0.2, 1.28, 0.1, 2.4, 4.1], "r²SCAN+rVV10": [0.21, 1.37, -0.9, 1.6, 3.4], "optB88-vdW": [0.32, 1.36, -0.7, 1.8, 3.6], "RPBE": [-0.02, 1.25, 0.4, 2.7, 4.3], "bonds_at_the_saddle": "Sc–N 2.49 Å, N–H 1.25 Å", "log10_prefactor": 13.7}, {"step": "Sc(Me-amd)3* → Sc(Me-amd)3(g)", "rev-vdW-DF2": [2.61, 2.61, -4.5, 0.2, 3.4], "r²SCAN+rVV10": [2.73, 2.73, -5.7, -0.8, 2.6], "optB88-vdW": [2.78, 2.78, -6.3, -1.3, 2.1], "RPBE": [-0.24, 0.0, 13.0, 13.1, 13.1], "log10_prefactor": 23.1}], "Al(CH3)3*": [{"step": "Al(CH3)3* → Al(CH3)2* + CH3*", "values": "as above"}, {"step": "Al(CH3)3* → Al(CH3)3(g)", "rev-vdW-DF2": [1.07, 1.07, 6.8, 8.6, 9.9], "r²SCAN+rVV10": [1.15, 1.15, 5.9, 7.9, 9.3], "optB88-vdW": [1.11, 1.11, 6.4, 8.3, 9.6], "RPBE": [0.2, 0.2, 13.0, 13.1, 13.1], "log10_prefactor": 18.1}], "Me-amd*": [{"step": "Me-amd* → CH3CNCH3* + CH3N*", "values": "as above"}, {"step": "Me-amd* → CH3NC(CH3)NCH2* + H*", "rev-vdW-DF2": [-0.08, 1.02, 3.5, 5.1, 6.3], "r²SCAN+rVV10": [-0.15, 1.08, 2.8, 4.6, 5.8], "optB88-vdW": [-0.05, 1.05, 3.2, 4.8, 6.0], "RPBE": [-0.25, 1.16, 2.0, 3.9, 5.2], "bonds_at_the_saddle": "C–H 1.93 Å", "log10_prefactor": 14.1}], "CH3*": [{"step": "CH3* → CH2* + H*", "values": "as above"}, {"step": "CH3* → CH3(g)", "rev-vdW-DF2": [2.17, 2.17, -5.7, -1.9, 0.8], "r²SCAN+rVV10": [2.07, 2.07, -4.6, -1.0, 1.6], "optB88-vdW": [2.15, 2.15, -5.4, -1.6, 1.0], "RPBE": [1.66, 1.66, -0.2, 2.7, 4.6], "log10_prefactor": 17.2}]}, "the_precursor_alone": {"about": "One dose and purge of the precursor on the clean face at 400 °C, in rev-vdW-DF2's simulation.", "gases_given_off_less_taken_up_per_nm2": {"H2(g)": 10, "Sc(Me-amd)3(g)": -0.87, "CH3CHNCH3(g)": 0.34, "HCN(g)": 0.072, "CH3NCCH2(g)": 0.07, "C2H2(g)": 0.026, "C2H4(g)": 0.012}, "left_on_each_nm2": {"N*": 4.7, "C2*": 4.2, "C*": 0.7, "Al*": 0.12}, "one_of_its_routes": "2 Al3Sc(s) + Sc(Me-amd)3(g) → 3 ScAl2(s) + 3 CH3CHNCH3(g) + 3 H2(g) + 3/2 C2* + 3 N*", "steps": [{"step": "Sc(Me-amd)3(g) → Sc(Me-amd)3*", "values": "as above"}, {"step": "Sc(Me-amd)3* → Sc(Me-amd)2* + Me-amd*", "values": "as above"}, {"step": "Sc(Me-amd)2* → Sc(CH3NC(CH3)NCH2)(Me-amd)* + H*", "values": "as above"}, {"step": "Sc(CH3NC(CH3)NCH2)(Me-amd)* → Sc(Me-amd)* + CH3NC(CH3)NCH2*", "values": "as above"}, {"step": "Sc(Me-amd)* → Sc(CH3NC(CH3)NCH2)* + H*", "values": "as above"}, {"step": "Sc(CH3NC(CH3)NCH2)* → Sc* + CH3NC(CH3)NCH2*", "values": "as above"}, {"step": "CH3NC(CH3)NCH2* → CH3CNCH3* + CH2N*", "times": "2", "values": "as above"}, {"step": "Me-amd* → CH3CNCH3* + CH3N*", "values": "as above"}, {"step": "CH3N* → CH2N* + H*", "values": "as above"}, {"step": "CH2N* → HCN* + H*", "times": "3", "values": "as above"}, {"step": "HCN* → CH* + N*", "times": "3", "rev-vdW-DF2": [-0.53, 0.59, 7.3, 8.4, 9.1], "r²SCAN+rVV10": [-0.58, 0.62, 7.1, 8.2, 9.0], "optB88-vdW": [-0.65, 0.53, 8.0, 9.0, 9.6], "RPBE": [-0.47, 0.72, 6.0, 7.3, 8.2], "bonds_at_the_saddle": "C–N 2.14 Å", "log10_prefactor": 13.6}, {"step": "2 CH* → C2H2*", "times": "3/2", "values": "as above"}, {"step": "C2H2* → CHC* + H*", "times": "3/2", "rev-vdW-DF2": [0.38, 1.45, -0.4, 2.0, 3.7], "r²SCAN+rVV10": [0.25, 1.52, -1.2, 1.4, 3.2], "optB88-vdW": [0.35, 1.47, -0.7, 1.8, 3.5], "RPBE": [0.59, 1.52, -1.3, 1.3, 3.1], "bonds_at_the_saddle": "C–H 1.57 Å", "log10_prefactor": 14.7}, {"step": "CHC* → C2* + H*", "times": "3/2", "rev-vdW-DF2": [-0.21, 0.88, 5.0, 6.4, 7.5], "r²SCAN+rVV10": [-0.19, 1.01, 3.7, 5.4, 6.5], "optB88-vdW": [-0.26, 0.89, 4.9, 6.4, 7.4], "RPBE": [-0.07, 0.99, 3.9, 5.5, 6.7], "bonds_at_the_saddle": "C–H 1.58 Å", "log10_prefactor": 14.2}, {"step": "CH3CNCH3* + H* → CH3CHNCH3*", "times": "3", "values": "as above"}, {"step": "CH3CHNCH3* → CH3CHNCH3(g)", "times": "3", "values": "as above"}, {"step": "2 H* → H2*", "times": "3", "values": "as above"}, {"step": "H2* → H2(g)", "times": "3", "values": "as above"}, {"step": "Sc* → Sc(s)", "values": "as above"}, {"step": "Al3Sc(s) → ScAl2(s) + Al*", "times": "2", "reaction_energy_eV": {"rev-vdW-DF2": 0.48, "r²SCAN+rVV10": 0.39, "optB88-vdW": 0.41, "RPBE": 0.42}}, {"step": "1/2 Sc(s) + Al* → 1/2 ScAl2(s)", "times": "2", "reaction_energy_eV": {"rev-vdW-DF2": -0.8, "r²SCAN+rVV10": -0.86, "optB88-vdW": -0.74, "RPBE": -0.82}}]}, "by_thermodynamics": {"about": "Each reactant's most favourable overall reaction by itself or with the film, whatever its rate, among the calculated solids and this network's gases, by rev-vdW-DF2's free energy at 300 °C.", "Sc(Me-amd)3": {"reaction": "16/3 Al3Sc(s) + Sc(Me-amd)3(g) → 4 Al4C3(s) + 1/3 ScH2(s) + 6 ScN(s) + 79/6 H2(g)", "electronic energy, and free energy at 200, 300 and 400 °C with each gas at 1 bar, in eV": {"rev-vdW-DF2": [-13.8, -22.53, -23.66, -24.84], "r²SCAN+rVV10": [-15.39, -24.12, -25.25, -26.43], "optB88-vdW": [-16.66, -25.39, -26.52, -27.7], "RPBE": [-6.73, -15.46, -16.6, -17.77]}, "agreement": "The functionals agree on the sign at 300 °C, where they differ by up to 9.92 eV, or 43% of its mean size."}, "Al(CH3)3": {"reaction": "Al3Sc(s) + Al(CH3)3(g) → Al4C3(s) + ScH2(s) + 7/2 H2(g)", "electronic energy, and free energy at 200, 300 and 400 °C with each gas at 1 bar, in eV": {"rev-vdW-DF2": [-0.55, -2.01, -2.15, -2.3], "r²SCAN+rVV10": [-0.65, -2.11, -2.25, -2.4], "optB88-vdW": [-0.97, -2.43, -2.57, -2.72], "RPBE": [1.2, -0.26, -0.4, -0.55]}, "agreement": "The functionals agree on the sign at 300 °C, where they differ by up to 2.17 eV, or 118% of its mean size."}}, "decomposition_in_the_gas": {"method": "Single points in Gaussian bases in our DFT code, on PBE0-D3(BJ) structures, for the single steps that a search with the learned potential OrbMol-v2 found likeliest. Saddles have transition-state theory's rates, and bonds that break without one a ceiling, from rejoining at every collision. The rates are for 10 Pa of the vapour in 100 Pa of N2, and are forward ones alone, so less is lost where the products rejoin. Surfaces, chains and routes of several steps aren't counted, and can be far faster. Against 5 measured rates of silanes' and aluminium alkyls' eliminations at high pressure, the rates were off by a mean factor of 18.1 in ωB97M-V, 19.8 in PBE0-D3(BJ) and 86.0 in r²SCAN-D4. As free-energy barriers, in ωB97M-V, 8 differences between them of over 0.2 eV (0.68 on average) were 29% off, and 100% had the right sign. So ωB97M-V missed our pass mark (tenfold, with differences under 50% off and 85% right in sign). No transition metal's rate was checked, nor the slowing at low pressure. These rates aren't in the simulation.", "Sc(Me-amd)3": {"fastest_at_400_°C": "Sc(Me-amd)3 → Sc(CH3NC(CH2)NCH3)(Me-amd) + HMe-amd", "log10 of a ceiling on the calculated channels' forward rate per second at 200, 300 and 400 °C": {"ωB97M-V": [-11.9, -6.5, -2.8], "PBE0-D3(BJ)": [-10.9, -5.7, -2.0], "r²SCAN-D4": [-10.8, -5.7, -2.0], "ωB97M(2)": [-12.3, -6.8, -3.0]}}, "Al(CH3)3": {"fastest_at_400_°C": "Al(CH3)3 → Al(CH3)2 + CH3", "log10 of a ceiling on the calculated channels' forward rate per second at 200, 300 and 400 °C": {"ωB97M-V": [-21.6, -14.8, -9.9], "PBE0-D3(BJ)": [-18.9, -12.6, -8.1], "r²SCAN-D4": [-17.6, -11.4, -7.1], "ωB97M(2)": [-21.1, -14.3, -9.6], "CCSD(T)": [-20.3, -13.7, -9.0]}}}}, "simulated_growth": {"about": "Simulated every 25 °C. Growth is the metal's atoms a nm² in the last cycle, and counts from 0.15. It's unlimited, as in chemical vapour deposition, if it's over 30 or if a dose of the precursor by itself still deposits over a quarter as much after 200 to 1,900 s of it, on the shared steps, which lack any traps or routes that this cycle's add. That deposit may then still be changing, by tenfold or more. What one reactant deposits otherwise is named at about that share, and etching is a net loss of the metal. Such rates assume an endless supply of gas. Self-limited growth needn't be saturated, since the cycle may clear the residues that stop a reactant by itself. A window is where growth is self-limited, the metal's share of the deposit is within 9 at.% of the film's, the precursor doesn't go on depositing with its residues, and no foreign solid is named. One is named only if it's favoured at the end of every dose (in unlimited growth, of the precursor's), among the elements and the incomplete set of compounds, nearly all binary, that were calculated. The face also has to hold over one atom a nm² of each of its foreign elements, even if only in whole ligands, so a solid may be favoured within a window too. Of several, the one that gains most for each of its atoms is named, though another may be more stable. All four functionals put every checked deposition from a halide, a carbonyl or RuO4 too far uphill, by about half of its enthalpy's mean size, so a lack of growth, or etching, may be false even where they agree.", "doubt": "As the precursor lands, a ligand already lets go of much of its hold on the metal, so its binding includes that, and its first barriers aren't those of the whole molecule. Whether a search finds such a form is partly chance, and can make similar precursors' binding differ by over 2 eV. The precursor's carbon has no sink in the model's main runs, so any that stays shuts the face, and limits the growth by assumption. A lack of deposition by the precursor alone, or a window's upper end, is therefore no sign that it's stable. In the other limit, if its carbon can also become graphite with no barrier, which may be too easy, the precursor alone first goes on depositing at 625 °C in rev-vdW-DF2. Only bare C atoms and chains become graphite, so any other fragments can jam the face, and delay that by over 100 K.", "rev-vdW-DF2": {"outcomes": {"50 to 125 °C": "no growth of Al3Sc, with solid ScN favoured", "150 to 175 °C": "no growth of Al3Sc, with solid C favoured", "200 to 225 °C": "no growth of Al3Sc, with solid ScN favoured", "250 to 325 °C": "no growth of Al3Sc, with solid C favoured", "350 °C": "no growth of Al3Sc, with solid C favoured; the co-reactant by itself, from the clean face, goes on depositing its own metal", "375 to 650 °C": "the cycles deposit an excess of the co-reactant's metal, with solid C favoured; the co-reactant by itself, from the clean face, goes on depositing its own metal"}, "°C": [100, 150, 200, 250, 300, 350, 400], "Sc in a cycle": [0, 0, 0, 0, 0, 0, 0], "Al in a cycle": [0, 0, 0, 0, 0, 0.4, 3.2], "Sc from the precursor alone, with no sink for its carbon": [0, 0.0089, 0, 0, 0, 0, 0], "Sc from the precursor alone, if its residues can form solids, and its carbon graphite, with no barrier": [0, 0.027, 0, 0, 0, 0, 0], "atoms from Al(CH3)3 alone, in one dose after a long exposure of the clean face": [0, 0, 0, 0, 0, 0.25, 0.64], "still_changing_in_the_last_cycle": "250, 325 and 475 to 600 °C", "C left in broken ligands by its first dose": [7.1, 6.7, 7.8, 9.0, 9.0, 9.0, 9.0], "at_350_°C_where_the_cycles_give_no_growth": {"left_on_each_nm2": {"Al*": 14, "Al(CH3)*": 6.6, "N*": 4.8, "C2*": 4.7}}}, "r²SCAN+rVV10": {"outcomes": {"50 to 100 °C": "no growth of Al3Sc, with solid ScN favoured", "125 to 150 °C": "no growth of Al3Sc, with solid C favoured", "175 °C": "no growth of Al3Sc, with solid AlN favoured", "200 to 250 °C": "no growth of Al3Sc, with solid C favoured", "275 to 300 °C": "no growth of Al3Sc, with solid C favoured; the co-reactant by itself, from the clean face, goes on depositing its own metal", "325 to 650 °C": "the cycles deposit an excess of the co-reactant's metal, with solid C favoured; the co-reactant by itself, from the clean face, goes on depositing its own metal"}, "°C": [100, 150, 200, 250, 300, 350, 400], "Sc in a cycle": [0, 0, 0, 0, 0, 0, 0], "Al in a cycle": [0, 0, 0, 0, 0.79, 8.8, 26], "Sc from the precursor alone, with no sink for its carbon": [0, 0, 0.011, 0, 0, 0, 0], "Sc from the precursor alone, if its residues can form solids, and its carbon graphite, with no barrier": [0, 0, 0.01, 0, 0, 0, 0], "atoms from Al(CH3)3 alone, in one dose after a long exposure of the clean face": [0, 0, 0, 0, 0.8, 8.3, 7.9], "still_changing_in_the_last_cycle": "375 to 425 and 550 to 650 °C", "C left in broken ligands by its first dose": [7.2, 7.1, 6.7, 8.6, 8.8, 8.7, 8.7], "at_300_°C_where_the_cycles_give_no_growth": {"left_on_each_nm2": {"Al*": 14, "N*": 4.8, "C2*": 4.1, "Al(CH3)*": 2.9}}}, "optB88-vdW": {"outcomes": {"50 to 150 °C": "no growth of Al3Sc, with solid ScN favoured", "175 °C": "no growth of Al3Sc, with solid C favoured", "200 to 250 °C": "no growth of Al3Sc, with solid ScN favoured", "275 to 325 °C": "no growth of Al3Sc, with solid C favoured", "350 to 375 °C": "no growth of Al3Sc, with solid C favoured; the co-reactant by itself, from the clean face, goes on depositing its own metal", "400 to 650 °C": "the cycles deposit an excess of the co-reactant's metal, with solid C favoured; the co-reactant by itself, from the clean face, goes on depositing its own metal"}, "°C": [100, 150, 200, 250, 300, 350, 400], "Sc in a cycle": [0, 0, 0, 0, 0, 0, 0], "Al in a cycle": [0.0094, 0, 0, 0.011, 0, 0.26, 1.7], "Sc from the precursor alone, with no sink for its carbon": [0, 0.0079, 0, 0, 0, 0, 0], "Sc from the precursor alone, if its residues can form solids, and its carbon graphite, with no barrier": [0, 0.019, 0, 0, 0, 0, 0], "atoms from Al(CH3)3 alone, in one dose after a long exposure of the clean face": [0, 0, 0, 0, 0, 0.18, 0.99], "still_changing_in_the_last_cycle": "325, 400 and 525 to 650 °C", "C left in broken ligands by its first dose": [7.0, 6.8, 7.8, 9.2, 9.0, 9.0, 9.0], "at_375_°C_where_the_cycles_give_no_growth": {"left_on_each_nm2": {"Al*": 14, "Al(CH3)*": 6.6, "N*": 4.7, "C2*": 4.7}}}, "RPBE": {"outcomes": {"50 to 75 °C": "no growth of Al3Sc", "100 to 250 °C": "no growth of Al3Sc, with solid C favoured", "275 to 300 °C": "no growth of Al3Sc, with solid C favoured; the co-reactant by itself, from the clean face, goes on depositing its own metal", "325 to 650 °C": "the cycles deposit an excess of the co-reactant's metal, with solid C favoured; the co-reactant by itself, from the clean face, goes on depositing its own metal"}, "°C": [100, 150, 200, 250, 300, 350, 400], "Sc in a cycle": [0, 0, 0, 0, 0, 0, 0], "Al in a cycle": [0, 0, 0, 0.18, 0.69, 1.7, 2.5], "Sc from the precursor alone, with no sink for its carbon": [0, 0, 0, 0, 0, 0, 0], "Sc from the precursor alone, if its residues can form solids, and its carbon graphite, with no barrier": [0, 0, 0, 0, 0, 0, 0], "atoms from Al(CH3)3 alone, in one dose after a long exposure of the clean face": [0, 0, 0, 0.15, 0.63, 1.7, 2.5], "still_changing_in_the_last_cycle": "225 °C", "C left in broken ligands by its first dose": [0, 0, 0, 0, 0, 0, 0], "at_300_°C_where_the_cycles_give_no_growth": {"left_on_each_nm2": {"Al*": 14, "C*": 0.87, "C2*": 0.66, "Al(CH3)*": 0.51}}}, "rev-vdW-DF2, if every adsorbate crowds every other": {"50 to 125 °C": "no growth of Al3Sc, with solid ScN favoured", "150 to 250 °C": "no growth of Al3Sc, with solid AlN favoured", "275 to 300 °C": "no growth of Al3Sc, with solid AlN favoured; the co-reactant by itself, from the clean face, goes on depositing its own metal", "325 to 425 °C": "the cycles deposit an excess of the co-reactant's metal, with solid AlN favoured; the co-reactant by itself, from the clean face, goes on depositing its own metal", "450 to 650 °C": "the cycles deposit an excess of the co-reactant's metal, with solid C favoured; the co-reactant by itself, from the clean face, goes on depositing its own metal"}}, "one_simulated_cycle": {"about": "Cycle 100 of rev-vdW-DF2's simulation at 400 °C, on each nm². Only the largest amounts are given.", "doses": [{"dose": "Sc(Me-amd)3", "gases_given_off_less_taken_up": {"CH3(g)": 1.2, "Al(CH3)3(g)": 0.051}, "left_after_its_purge": {"Al*": 14, "C2*": 4.8, "N*": 4.6, "Al(CH3)*": 3.4, "C*": 0.18}, "change_in_solids": {"Al(s)": 1.3}}, {"dose": "Al(CH3)3", "gases_given_off_less_taken_up": {"CH3(g)": 8.6, "Al(CH3)3(g)": -3.3}, "left_after_its_purge": {"Al*": 14, "C2*": 4.8, "Al(CH3)*": 4.7, "N*": 4.6, "C*": 0.18}, "change_in_solids": {"Al(s)": 1.9}}]}, "simulated_window_up_to_400_°C": {"rev-vdW-DF2": "none", "r²SCAN+rVV10": "none", "optB88-vdW": "none", "RPBE": "none", "agreement": "No functional has one.", "rev-vdW-DF2, if every adsorbate crowds every other": "none"}}